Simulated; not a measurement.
{"formula": "Sr4PSe2", "space_group": "Cmcm", "property": "electric field gradients and quadrupole couplings", "method": {"name": "r²SCAN+rVV10", "program": "dft", "known_error": "In our tests on 74 crystals, none a known magnet or with a U, 83 quadrupole couplings lay typically 10% from the measured ones, but small ones can be far off, and in four salts with nearly degenerate d orbitals Fe's Mössbauer splittings were mostly 1.6 to 3 times too large."}, "notes": ["The gradients are for atoms at rest. Vzz is the tensor's principal value of largest size. A coupling is the size of eQVzz/h, for the isotope's tabulated quadrupole moment Q (Stone, IAEA, INDC(NDS)-0833, 2021). A site's number counts its element's sites in the structure's order.", "The gradients are those of the magnetic state, whose order, uneven filling of the orbitals or slight distortion can give a site a gradient or an asymmetry that the structure's symmetry forbids. Where it makes a site's atoms differ, the largest is given. An NQR line leaves out the hyperfine field of that order, which would split it.", "The remaining notes are on the crystal's structure and ground state.", "r²SCAN+rVV10 can give a metal moments that are too large, or that the real one lacks, and can choose the wrong order."], "caution": "Some of these results are doubtful; see the notes after them.", "values": {"sites": {"Sr1": {"Vzz_1e21_V_per_m2": 10.7, "asymmetry": 0.05, "Vzz_axis": "at 90° to its shortest bond (to Se)", "isotope": "87Sr", "quadrupole_coupling_size_MHz": 78.6, "highest_NQR_line_MHz": 13.1}, "Sr2": {"Vzz_1e21_V_per_m2": 2.68, "asymmetry": 0.3, "Vzz_axis": "along c", "isotope": "87Sr", "quadrupole_coupling_size_MHz": 19.8, "highest_NQR_line_MHz": 3.27}, "Sr3": {"Vzz_1e21_V_per_m2": 3.08, "asymmetry": 0.48, "Vzz_axis": "at 24° to its shortest bond (to Se)", "isotope": "87Sr", "quadrupole_coupling_size_MHz": 22.7, "highest_NQR_line_MHz": 3.71}, "P": {"Vzz_1e21_V_per_m2": 3.99, "asymmetry": 0.83}, "Se": {"Vzz_1e21_V_per_m2": 1.21, "asymmetry": 0.27}}}, "structure": {"cell": {"a": 4.337, "b": 14.225, "c": 14.653}, "sites": [["Sr", "4a", 0, 0, 0], ["Sr", "4c", 0, 0.4593, 0.25], ["Sr", "8f", 0, 0.2772, 0.6308], ["P", "4c", 0, 0.114, 0.25], ["Se", "8f", 0, 0.3646, 0.059]], "relaxed_in": "r²SCAN+rVV10", "starting_structure": "a calculated one from the Alexandria database"}, "ground_state": {"method": "r²SCAN+rVV10", "program": "dft", "energy_above_hull_meV_per_atom": 97, "magnetic_order": "ferromagnetic", "kind_of_order_is_decided_in_this_method": false}, "notes_on_the_results": {"notes": ["At P and Se, a coarser mesh of k-points may change the gradient by up to a quarter, or by 0.04 × 10²¹ V/m² where it is small.", "Where the asymmetry is near 1, Vzz's sign and axis say little.", "The remaining notes are on the crystal's structure and ground state.", "The magnetic order is undecided, since a rougher run with opposed spins, which are slight within the atomic spheres, ended near or below parallel spins and wasn't followed up."]}, "run_times": {"this_property": ["r²SCAN+rVV10 single point with electric field gradients, 2 runs (14 atoms, spin-polarised): 38 s (192 k-points) and 2.2 min (450 k-points) on 16 vCPUs."]}}